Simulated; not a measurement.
{"formula": "Ba2Sn3Bi2", "space_group": "C2/m", "property": "optical response and colour of a metal", "method": {"name": "r²SCAN+rVV10", "program": "dft", "known_error": "In our tests on 21 metals, its reflectance near 633 nm missed the measured one by 4 percentage points in the median, but by 19 to 28 in copper, TiN and AuAl₂, and in an earlier test by 38 in VN."}, "notes": ["The spectrum is that of independent particles, without local fields or spin–orbit coupling. The free electrons' damping isn't calculated, but taken as 0.1 eV. The transitions between bands are smeared by 0.1 eV, and their lifetimes, which would smooth peaks and dips, are left out.", "A reflectance is a flat surface's at normal incidence, and the colour is that of its mirror reflection in daylight. They and ε are means over polarisations. The film is free-standing and has that mean ε, and the sunlight is AM1.5G. The sphere is far smaller than the wavelength, and a value for a range is a mean over photon energy.", "The lowest plasmon is taken as the first energy at which ε₁ rises through zero with an ε₂ under 2, or under 5 if that zero is sharp. The strongest peak of energy loss can lie far higher. Over 8 eV ε₁ often grazes zero, so the plasmon can be many eV wide, and another zero could have counted. Its energy hasn't been tested against measurement."], "structure": {"cell": {"a": 12.193, "b": 5.445, "c": 7.473, "beta": 102.65}, "sites": [["Ba", "4i", 0.3489, 0, 0.2323], ["Sn", "2a", 0, 0, 0], ["Sn", "4i", 0.0992, 0, 0.4183], ["Bi", "4i", 0.3599, 0, 0.753]], "relaxed_in": "r²SCAN+rVV10", "starting_structure": "a calculated one from the Alexandria database"}, "values": {"unscreened_plasma_energy_of_free_electrons_eV": 3.81, "least_unscreened_plasma_energy_over_polarisations_eV": 1.99, "polarisation_of_plasmon_and_onset": "in the direction in which the crystal conducts best", "lowest_plasmon_eV": 10.72, "interband_onset_eV": null, "reflectance_percent": {"450 nm": 57, "550 nm": 56, "633 nm": 58, "650 nm": 58}, "permittivity_at_633_nm": {"ε1": -5.2, "ε2": 20}, "interband_ε2": {"0.5 eV": 55, "0.75 eV": 45, "1 eV": 34, "1.25 eV": 26, "1.5 eV": 23, "2 eV": 19, "3 eV": 12, "5 eV": 6.0}, "plasmonic_quality_−ε1/ε2_at_633_nm": 0.26, "colour_CIELAB": {"L*": 80, "a*": 1, "b*": 0, "C*": 1}, "sunlight_absorbed_by_an_opaque_piece_percent": 41, "daylight_through_a_10_nm_film_percent": 27, "width_of_hyperbolic_range_eV": 0.0, "absorption_of_a_small_sphere_in_water_um2_per_um3": {"400 to 700 nm": 14, "700 to 1350 nm": 4.8}, "mean_interband_ε2_from_800_to_2500_nm": 35}, "ground_state": {"method": "r²SCAN+rVV10", "program": "dft", "energy_above_hull_meV_per_atom": 94, "magnetic_order": "none"}, "notes_on_the_results": {"notes": ["The free electrons' plasma energy is 3.81 eV (5.5 along b, 3.0 at 36° from c and 2.0 at 23° from a). The plasmon is given for light polarised in the direction in which the crystal conducts best. With the transitions between bands, the lowest plasmon lies at 10.72 eV, where that polarisation's ε₁ rises through zero and ε₂, with the free electrons' part, is 0.27.", "For light polarised in the direction in which the crystal conducts best, the ε₂ of the transitions between bands is already over 1 at 0.3 eV, the lowest energy that is looked at, so no onset is given. A clear window, in which it stays under 1 just above the plasmon, is looked for only where the plasmon lies under 5 eV.", "At 633 nm, by axis, ε is −13 + 29i at 40° from c, −10 + 19i along b and 7.0 + 13i at 27° from a. Depending on the polarisation, the reflectance runs from 41 to 68%, a contrast of 27 points.", "The absorption of a small sphere of it in water has no strong, clear peak between 0.5 and 5 eV, but rises to 94 μm² per μm³ by 5 eV. The sphere's plasmon needs ε₁ near −3.5 and a small ε₂.", "From 0.34 eV to 3.43 eV, ε₁ is negative for one polarisation and positive for another. But to count as hyperbolic it has to be larger in size than ε₂ in both, and no such range is 0.05 eV wide. Within that stretch it comes nearest at 2.50 eV, where ε is −11 + 15i at 43° from c and 10 + 15i at 30° from a."]}, "run_times": {"this_property": ["r²SCAN+rVV10 single point with independent-particle optics (7 atoms, 288 k-points, 144-point k-mesh for the optics, 122 bands, k·p interpolation between the k-points): 50 s on 16 vCPUs (AMD EPYC)."]}}